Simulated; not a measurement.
{"formula": "CaH2", "space_group": "P6_3/mmc", "property": "orbital make-up of the electronic states", "method": {"name": "r²SCAN, with Löwdin's projections of the states", "program": "our DFT code", "known_error": "In our tests on 61 crystals, our DFT code and VASP agreed within 0.05 eV on a centre and 1 point on a share nine times in ten, but another choice of orbitals often changes a share by 10 to 60% of itself, and typically moves a centre by 0.1 eV, or by 0.3 for an early metal's d and 0.7 for a metal's p."}, "notes": ["Our DFT code projects the states on free atoms' orbitals, made orthogonal by Löwdin's method, and our own script averages over energy, so counts and shares are approximate.", "A shell's centre is the mean energy of the middle 80% of its filled states, over all its element's atoms, and its marks are the means around their 10% and 90% points. Its count includes its share of the bonds, so a formally empty shell has one too.", "Energies are from the valence-band top, and states are counted down to −12 eV. A shell may have gaps between its marks, so its centre is a mean and needn't be a level. Weight in a distant band can pull a mark far out, and the centre too.", "The shares of the highest filled and the lowest empty state are means over any states that are degenerate with them. Those within 0.3 eV can differ, since a flatter band nearby can outweigh that state.", "The rest of the states lies in shells that aren't named, such as most elements' outer s, or in no orbital, as between the atoms. Most metals' empty p shells aren't projected on, so their neighbours' counts and shares take in part of that weight.", "The empty d shell of Ca is projected on for the shares, and not for the counts.", "The d shell of Ca is wide enough to take in part of the neighbours' states, so its weight in the filled states can be too high.", "The remaining notes are on the crystal's structure and ground state.", "A real form can lie above another if it is made at high pressure or temperature. DFT can also misrank two forms, as r²SCAN puts rutile above anatase, and hcp Co above bcc.", "The gap in r²SCAN is typically 20 to 30% too narrow, by our tests."], "structure": {"cell": {"a": 3.798, "c": 5.334}, "sites": [["Ca", "2c", "1/3", "2/3", 0.25], ["H", "2a", 0, 0, 0], ["H", "2d", "1/3", "2/3", 0.75]], "relaxed_in": "r²SCAN", "starting_structure": "a calculated one from the Materials Project"}, "values": {"filled_shells": {"H 1s": {"electrons_per_atom": 1.6, "centre_eV": -3.71, "lower_mark_eV": -5.5, "upper_mark_eV": -2.2}}, "shares_within_0.3_eV_of_the_valence_band_top_percent": {"H 1s": 93, "Ca 3d": 6, "the rest": 1}, "shares_within_0.3_eV_of_the_conduction_band_bottom_percent": {"Ca 3d": 78, "H 1s": 1, "the rest": 20}, "shares_of_the_highest_filled_state_percent": {"H 1s": 99, "the rest": 1}, "shares_of_the_lowest_empty_state_percent": {"Ca 3d": 78, "the rest": 22}}, "ground_state": {"method": "r²SCAN", "program": "our DFT code", "energy_above_hull_meV_per_atom": 61, "magnetic_order": "none"}, "notes_on_the_results": {"notes": ["The remaining notes are on the crystal's structure and ground state.", "The crystal lies 61 meV per atom above another structure of this formula, a measured one (COD 4103660) in space group Pnma."]}, "run_times": {"this_property": ["Our DFT code, r²SCAN single point with density of states, 2 runs (6 atoms, 320 k-points, 3,179-point k-mesh for the density of states): 5 to 6 s each on 4 vCPUs (AMD EPYC).", "Of these, the runs added for the analysis of the shells (methods run: r²SCAN) used 20 vCPU-seconds.", "Of these, the runs added for the analysis of the band edges (methods run: r²SCAN) used 24 vCPU-seconds.", "A calculation may also rest on runs that weren't added for it."]}}